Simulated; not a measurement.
{"material": "amorphous La₂O₃", "defect": "Gd in place of La", "method": "These results are calculated by density functional theory, in the hybrid HSE06 unless a key names another functional. The film is modelled by 6 periodic cells, with no surface, which were chosen from 9 for a low energy and a wide gap. First the learned potential PET-MAD-S 1.6 quenched them from the melt at about 400 K/ps, with springs to keep hot anions from pairing. r²SCAN then aged each by keeping whichever of over 100 local disturbances lowered it, and r²SCAN+rVV10 relaxed it to zero stress. Plain r²SCAN then relaxed its atoms once more. Each site is a random La atom of a cell. The film only relaxes about the defect, and isn't melted or annealed with it, so an impurity that was there during growth may be bonded otherwise. Our plane-wave PAW DFT code relaxed each charge at fixed volume and spin, first in r²SCAN (500 eV) from distorted starts and from the neighbouring charges' structures, and then in HSE06 (450 eV) from the best of those, at Γ. Spin–orbit coupling and zero-point motion are left out. Charged cells have Kumagai and Oba's correction, and vertical levels that of Gake et al., both in our own code, with the film's dielectric constants from perturbation theory in r²SCAN, at Γ in one to three of its cells.", "known_error": "In our tests, mostly on vacancies, H and main-group guests in oxides and nitrides, a site's thermodynamic level in HSE06 moved by 0.05 eV in VASP at the same structures (root mean square), by 0.2 in a cell four times as large, and by 0.2 with 60% more starts, which moved a mean of six sites by 0.1. Most hardly moved, and a few by 1 eV or more. Those starts moved HSE06's vertical levels by 0.4 eV, and formation energies in both HSE06 and r²SCAN by 0.2, apart from two sites in Si₃N₄. Where we compared them, HSE06's gaps of such cells lay from about 1.5 eV under measured ones (SiO₂ and AlN) to about 1 over (Nb₂O₅), so whether a level near an edge is in a real film's gap isn't settled.", "check_against_measurements": "In HSE06, eleven vertical levels in amorphous oxides were 0.9 eV from measured absorption, photoemission and detrapping energies (root mean square), which misses our bar of 0.6, though an absorption also has the attraction that these leave out. The error in a change was 1.2 eV, against 2.1 for predicting none. HSE06's thermodynamic levels in two silicate glasses failed against redox potentials in melts: under 80% of pairs were in order, and changes were worse than predicting none. A melt compensates each charge and these cells don't, and the errors follow the defect's charge, by about 1 eV for each unit.", "warnings": ["Where a relaxed state has an unpaired hole on the film's anions, its spin was only tried parallel to the 4f shell's."], "definitions": "A level is the Fermi level at which two relaxed charges are equal in energy, whatever barrier lies between them. A vertical level keeps the atoms of its first charge, and has no attraction between electron and hole. Each method's edges are its own highest filled and lowest empty levels of the same cell with nothing added. They can be tail states, and they and the film's own traps can lie on the miscoordinated atoms that a fast quench leaves. U is the level at which a charge gains an electron less that at which it loses one. It is given only at sites where every carrier is on or beside the defect, and the spin on the Gd changes in both steps with no bond between anions made or broken, so its mean needn't be the difference of the mean levels. A carrier counts as spread if under about half of it lies in a sphere of 15 atoms' volume. So small a cell can't hold a shallow, hydrogen-like state. A state with no unpaired electron is spin-restricted. Each method has its own state of each charge, which is the lowest that it found, except that one with a spread carrier has to be 0.7 eV lower to count, and one with a carrier trapped elsewhere 0.5 eV. Charges that weren't tried can be lower, as the film itself can trap further carriers. A bond is any contact within 0.45 Å of the covalent radii's sum that no third atom bridges at over 80°. Formation energies have the Fermi level at the method's own valence edge, and exchange atoms with hcp Gd and double hcp La. They leave out what the glass itself gained, where undoing the defect shows a gain. If the Gd held all the change, its formal valence would be the charge plus 3. An atom's spin or share is that in its Voronoi cell.", "charges_tried": ["+1", "0", "−1"], "site": "6 of 6", "place_angstrom": [11.38, 5.59, 4.7], "bonds_of_the_La_that_was_there_in_r2scan": "O at 2.32, O at 2.35, O at 2.36, O at 2.43, O at 2.53, O at 2.75 Å", "the_host_cells_atoms_by_number_of_bonds_in_r2scan": {"La": {"5": 3, "6": 23, "7": 14, "8": 2}, "O": {"3": 3, "4": 44, "5": 16}}, "structure_before_relaxing_made_from_the_r2scan_host": {"lattice_angstrom": [[11.763, 0.133, 0.508], [0.148, 12.619, -0.641], [0.507, -0.644, 12.442]], "positions_angstrom": {"La1": [4.9, 6.65, 0.11], "La2": [3.25, 6.05, 3.95], "La3": [11.26, 0.66, 9.32], "La4": [10.27, 8.8, 2.62], "La5": [2.39, 3.33, 6.77], "La6": [8.41, 4.09, 10.87], "La7": [2.24, -0.14, 11.68], "La8": [8.56, 5.63, 2.0], "La9": [11.44, 1.19, 5.77], "La10": [11.15, 10.33, 11.17], "La11": [7.39, 9.09, 0.15], "La12": [10.57, 4.49, 8.13], "La13": [5.77, 4.69, 7.75], "La14": [5.37, 11.52, 13.13], "La15": [9.02, 0.75, 11.76], "La16": [5.88, 3.0, 1.33], "La17": [10.83, 2.67, 1.48], "La18": [8.22, 11.24, 5.18], "La19": [4.63, 0.29, 8.05], "La20": [3.09, 0.0, 4.68], "La21": [10.42, 10.08, 7.62], "La22": [5.29, 2.91, 4.64], "La23": [7.67, 7.21, 9.2], "La24": [2.41, 2.78, 2.23], "La25": [2.46, 9.59, 0.31], "La26": [1.73, 9.49, 4.25], "La27": [8.2, 12.56, 1.99], "La28": [4.46, 2.84, 10.71], "La29": [0.79, 7.15, 7.1], "La30": [11.17, 6.83, 11.3], "La31": [8.42, 7.64, 5.76], "La32": [1.03, 3.37, 10.28], "La33": [7.15, 10.84, 9.11], "La34": [8.69, 2.94, 4.54], "La35": [5.13, 8.79, 6.54], "La36": [3.19, 6.36, 9.71], "La37": [1.31, 6.09, 0.81], "La38": [11.7, 11.97, 2.15], "La39": [7.97, 1.79, 7.76], "La40": [2.54, 10.24, 7.99], "La41": [5.28, 9.07, 2.79], "O42": [1.47, 4.91, 2.9], "O43": [10.33, 1.34, 3.71], "O44": [7.55, 0.8, 4.77], "O45": [3.27, 7.17, 1.8], "O46": [4.41, 1.22, 3.04], "O47": [1.11, 7.24, 4.57], "O48": [9.79, 9.48, 5.41], "O49": [9.73, 9.42, 0.28], "O50": [0.74, 4.85, 6.16], "O51": [6.69, 0.79, 0.65], "O52": [1.86, 7.25, 11.5], "O53": [3.02, 7.94, 7.86], "O54": [6.02, 2.31, 9.01], "O55": [9.95, 2.95, 6.5], "O56": [3.56, 10.74, 2.41], "O57": [0.97, 1.09, 1.41], "O58": [6.95, 3.37, 6.25], "O59": [11.13, 8.57, 9.47], "O60": [6.77, 7.31, 1.73], "O61": [8.06, 9.31, 7.71], "O62": [3.36, 11.28, 6.01], "O63": [6.32, 3.8, 12.03], "O64": [1.75, 2.03, 4.67], "O65": [10.68, 6.77, 1.2], "O66": [4.11, 1.57, 6.24], "O67": [8.5, 3.43, 0.53], "O68": [10.13, 4.22, 3.13], "O69": [8.18, 4.81, 8.68], "O70": [12.67, 11.51, 9.62], "O71": [6.72, 9.39, 4.86], "O72": [3.74, 2.07, 0.28], "O73": [3.93, 10.87, 11.56], "O74": [0.88, 9.51, 6.49], "O75": [3.46, 4.86, 11.63], "O76": [0.66, 9.4, 2.09], "O77": [10.22, 12.44, 6.68], "O78": [3.91, 8.33, 4.59], "O79": [7.13, 3.88, 3.13], "O80": [4.99, 10.53, 8.24], "O81": [4.28, 4.15, 2.76], "O82": [9.38, 6.87, 3.82], "O83": [7.45, 9.13, 10.51], "O84": [1.0, 11.84, 3.81], "O85": [10.2, 6.61, 6.96], "O86": [9.74, 0.25, 0.97], "O87": [6.65, 10.83, 1.75], "O88": [8.63, 6.46, 11.32], "O89": [9.62, 11.54, 9.63], "O90": [4.85, 8.98, 0.29], "O91": [0.86, 3.81, 0.19], "O92": [3.5, 4.12, 8.79], "O93": [6.42, 6.92, 7.04], "O94": [0.72, 11.12, -0.45], "O95": [9.54, 11.03, 2.99], "O96": [9.22, 2.01, 9.71], "O97": [11.63, 1.48, 11.48], "O98": [3.16, 1.04, 9.76], "O99": [0.98, 5.73, 9.03], "O100": [10.74, 4.51, 10.67], "O101": [6.94, -0.33, 7.74], "O102": [5.66, 6.17, 9.94], "O103": [4.16, 4.63, 5.79], "O104": [12.28, 2.61, 8.56], "Gd105": [11.38, 5.59, 4.7]}}, "gap_in_hse06_ev": 4.62, "gap_in_r2scan_ev": 3.64, "levels": [{"charges": "+1/0", "above_valence_edge_in_hse06_ev": 0.94, "below_conduction_edge_in_hse06_ev": 3.68, "above_valence_edge_in_r2scan_ev": 0.25, "notes_on_hse06": ["Here a carrier lies mainly on the film's atoms beyond the defect's first neighbours at charge +1, in a trap that the film has anyway or that the defect made."]}, {"charges": "0/−1", "above_valence_edge_in_hse06_ev": 3.95, "below_conduction_edge_in_hse06_ev": 0.68, "above_valence_edge_in_r2scan_ev": 3.21, "notes_on_hse06": ["Here a carrier lies mainly on the film's atoms beyond the defect's first neighbours at charge −1, in a trap that the film has anyway or that the defect made."]}], "states_in_hse06": [{"charge": "+1", "unpaired_electrons": 8, "carriers": "some trapped elsewhere in the film", "lowest_of_the_charges_tried_at_fermi_levels": "below 0.94 eV", "formation_energy_in_r2scan_ev": -0.29, "correction_included_in_hse06_ev": 0.06, "bonds_of_the_added_Gd": "O at 2.17, O at 2.32, O at 2.33, O at 2.38, O at 2.40, O at 2.48 Å", "atoms_with_most_spin": [{"atom": "Gd105", "spin": 6.99}, {"atom": "O90", "spin": 0.62, "from_the_added_atom_angstrom": 7.1, "bonds": "La at 2.41, La at 2.46, La at 2.57, La at 2.83 Å"}, {"atom": "O45", "spin": 0.38, "from_the_added_atom_angstrom": 4.9, "bonds": "La at 2.44, La at 2.62, La at 2.65, La at 2.83, La at 2.99 Å"}], "other_minima": [{"uncorrected_energy_over_this_in_hse06_ev": 0.48, "unpaired_electrons": 8}, {"uncorrected_energy_over_this_in_hse06_ev": 0.53, "unpaired_electrons": 8, "carriers": "on or beside the defect"}], "unpaired_electrons_tried_in_either_method": [8], "starts": {"HSE06": 3, "r²SCAN": 12}, "largest_force_ev_per_angstrom": 0.027, "relaxed_positions_of_atoms_that_moved_over_0.15_angstrom": {"La1": [5.0, 6.59, -0.01], "La2": [3.25, 5.87, 4.12], "La3": [11.2, 0.8, 9.3], "La4": [10.45, 8.74, 2.74], "La7": [2.39, -0.04, 11.73], "La9": [11.37, 1.08, 5.68], "La11": [7.55, 9.1, 0.24], "La14": [5.42, 11.47, 13.32], "La25": [2.37, 9.66, 0.13], "La26": [1.73, 9.49, 3.98], "La35": [5.08, 8.65, 6.57], "La38": [11.66, 12.02, 1.98], "La40": [2.46, 10.25, 7.82], "O45": [3.44, 7.5, 1.62], "O47": [0.51, 7.53, 3.48], "O49": [9.81, 9.44, 0.13], "O50": [1.42, 5.33, 5.67], "O51": [6.68, 0.84, 0.81], "O55": [9.96, 2.82, 6.59], "O56": [3.64, 10.74, 2.56], "O61": [8.16, 9.19, 7.84], "O62": [3.3, 11.42, 6.04], "O70": [12.36, 11.38, 9.14], "O73": [4.0, 10.93, 11.7], "O74": [0.9, 9.36, 6.28], "O76": [0.73, 9.68, 1.79], "O78": [3.78, 8.19, 4.61], "O83": [7.31, 9.1, 10.66], "O85": [10.43, 6.32, 6.63], "O89": [9.46, 11.56, 9.67], "O91": [0.75, 3.99, 0.16], "O94": [0.75, 11.26, -0.71], "O103": [4.31, 4.57, 5.82], "Gd105": [11.43, 5.74, 4.56]}}, {"charge": "0", "unpaired_electrons": 7, "carriers": "on or beside the defect", "lowest_of_the_charges_tried_at_fermi_levels": "above 0.94 eV and below 3.95 eV", "formation_energy_in_r2scan_ev": -0.04, "bonds_of_the_added_Gd": "O at 2.17, O at 2.31, O at 2.32, O at 2.39, O at 2.39, O at 2.49 Å", "atoms_with_most_spin": [{"atom": "Gd105", "spin": 6.99}], "unpaired_electrons_tried_in_either_method": [7], "starts": {"HSE06": 1, "r²SCAN": 15}, "largest_force_ev_per_angstrom": 0.026, "relaxed_positions_of_atoms_that_moved_over_0.15_angstrom": {"La2": [3.23, 5.87, 4.02], "La3": [11.21, 0.81, 9.28], "La4": [10.44, 8.73, 2.71], "La7": [2.4, -0.04, 11.71], "La9": [11.35, 1.05, 5.64], "La14": [5.47, 11.4, 13.31], "La18": [8.09, 11.12, 5.09], "La25": [2.47, 9.66, 0.14], "La26": [1.7, 9.46, 3.97], "La35": [5.06, 8.65, 6.55], "La38": [11.68, 11.97, 1.94], "La40": [2.45, 10.25, 7.81], "O47": [0.47, 7.51, 3.5], "O49": [9.79, 9.45, 0.14], "O50": [1.37, 5.32, 5.69], "O61": [8.15, 9.2, 7.8], "O70": [12.38, 11.41, 9.16], "O71": [6.66, 9.26, 4.91], "O72": [3.67, 2.22, 0.27], "O73": [4.02, 10.96, 11.68], "O74": [0.88, 9.36, 6.28], "O76": [0.75, 9.64, 1.77], "O78": [3.75, 8.21, 4.63], "O81": [4.28, 4.05, 2.87], "O85": [10.4, 6.33, 6.65], "O87": [6.72, 10.77, 1.9], "O91": [0.75, 3.94, 0.18], "O94": [0.79, 11.23, -0.73], "O103": [4.31, 4.55, 5.8], "O104": [12.3, 2.75, 8.56], "Gd105": [11.4, 5.72, 4.57]}}, {"charge": "−1", "unpaired_electrons": 8, "carriers": "some trapped elsewhere in the film", "lowest_of_the_charges_tried_at_fermi_levels": "above 3.95 eV", "formation_energy_in_r2scan_ev": 3.17, "correction_included_in_hse06_ev": 0.06, "bonds_of_the_added_Gd": "O at 2.17, O at 2.30, O at 2.33, O at 2.39, O at 2.39, O at 2.49 Å", "atoms_with_most_spin": [{"atom": "Gd105", "spin": 6.99}, {"atom": "La33", "spin": 0.27, "from_the_added_atom_angstrom": 8.0, "bonds": "O at 2.25, O at 2.32, O at 2.34, O at 2.53, O at 2.75 Å"}, {"atom": "La15", "spin": 0.23, "from_the_added_atom_angstrom": 7.6, "bonds": "O at 2.35, O at 2.36, O at 2.37, O at 2.43, O at 2.47 Å"}], "other_minima": [{"uncorrected_energy_over_this_in_hse06_ev": 0.23, "unpaired_electrons": 8}], "unpaired_electrons_tried_in_either_method": [8], "starts": {"HSE06": 3, "r²SCAN": 16}, "largest_force_ev_per_angstrom": 0.026, "relaxed_positions_of_atoms_that_moved_over_0.15_angstrom": {"La2": [3.22, 5.85, 4.03], "La4": [10.44, 8.72, 2.72], "La9": [11.34, 1.06, 5.66], "La14": [5.47, 11.4, 13.31], "La15": [8.75, 0.65, 11.72], "La18": [7.98, 11.08, 4.98], "La22": [5.38, 2.79, 4.66], "La23": [7.59, 7.21, 9.34], "La25": [2.47, 9.66, 0.17], "La26": [1.69, 9.46, 3.99], "La33": [7.07, 10.71, 9.04], "La35": [5.02, 8.58, 6.55], "La38": [11.7, 11.97, 1.97], "La40": [2.45, 10.25, 7.82], "La41": [5.19, 8.91, 2.8], "O43": [10.23, 1.33, 3.57], "O47": [0.45, 7.51, 3.56], "O48": [9.61, 9.51, 5.42], "O50": [1.36, 5.3, 5.71], "O51": [6.69, 0.85, 1.0], "O54": [6.05, 2.42, 8.83], "O61": [8.24, 9.11, 7.83], "O62": [3.3, 11.44, 6.06], "O64": [1.61, 1.98, 4.8], "O69": [8.29, 4.93, 8.73], "O70": [12.66, 11.53, 9.45], "O71": [6.61, 9.2, 4.9], "O72": [3.67, 2.28, 0.29], "O73": [3.98, 10.94, 11.72], "O74": [0.85, 9.41, 6.3], "O76": [0.75, 9.61, 1.8], "O77": [10.36, 12.47, 6.73], "O78": [3.71, 8.19, 4.64], "O80": [4.94, 10.39, 8.15], "O81": [4.26, 4.04, 2.88], "O85": [10.4, 6.31, 6.66], "O86": [9.67, 0.23, 0.81], "O87": [6.72, 10.77, 1.98], "O91": [0.73, 3.98, 0.23], "O94": [0.77, 11.19, -0.65], "O97": [11.9, 1.54, 11.46], "O101": [6.96, -0.47, 7.59], "O103": [4.32, 4.54, 5.8], "O104": [12.3, 2.76, 8.58], "Gd105": [11.39, 5.7, 4.58]}}]}